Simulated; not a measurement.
{"formula": "HgZnS2", "space_group": "Pmn2_1", "property": "Seebeck coefficient against doping and temperature", "of": {"carriers": "holes"}, "method": {"name": "Boltzmann equation at a constant relaxation time, on r²SCAN's bands with spin–orbit coupling", "program": "The DFT code and BoltzTraP2 26.3.1", "known_error": "In our tests on 18 doped crystals with gaps under 1 eV in r²SCAN, it missed 76 measured coefficients by 24 μV/K in the median, and nine in ten by under 100. Our checks add no k-points between the lines that a note describes, so a value can occasionally be off by several times what they show, above all where many bands cross near an edge, as in a supercell."}, "notes": ["Each mass is that of one parabolic band with as many holes and the same conductivity or Seebeck coefficient. Those are of the holes alone, and count the undoped crystal's own among them.", "While one sign of carrier conducts, the coefficient depends on how the relaxation time changes with energy, and not on its length. The second set of values has scattering in proportion to the density of states, which in doped crystals missed measurements by more, nearly always falling short, and sometimes had the wrong sign.", "Doping only moves the Fermi level in the static crystal's bands, which is crude at 10²¹ per cm³. Phonon drag and polarons are left out, and whether the crystal can be so doped or so heated isn't calculated."], "caution": "Some of these results are doubtful; see the notes after them.", "structure": {"cell": {"a": 3.959, "b": 8.032, "c": 5.66}, "sites": [["Hg", "2a", 0, 0.1402, 0], ["Zn", "2a", 0, 0.6165, 0.0062], ["S", "2a", 0, 0.3956, 0.7342], ["S", "2a", 0, 0.8606, 0.7869]], "relaxed_in": "r²SCAN", "starting_structure": "a calculated one from the Alexandria database"}, "values": {"net_doping_per_cm3": [1e+18, 1e+19, 1e+20, 1e+21], "seebeck_coefficient_microvolt_per_K": {"300 K": [538, 341, 150, 48], "600 K": [622, 424, 231, 92], "900 K": [504, 482, 290, 130]}, "seebeck_coefficient_with_scattering_by_density_of_states_microvolt_per_K": {"300 K": [508, 311, 125, 20], "600 K": [568, 380, 186, 44], "900 K": [-427, 360, 231, 72]}, "seebeck_coefficient_by_axis_microvolt_per_K": {"a": {"300 K": [535, 337, 144, 31], "600 K": [605, 407, 212, 66], "900 K": [565, 457, 263, 102]}, "b": {"300 K": [null, null, null, 97], "600 K": [null, null, 401, 159], "900 K": [211, 612, 419, 194]}, "c": {"300 K": [546, 349, 161, 60], "600 K": [643, 446, 254, 107], "900 K": [494, 506, 314, 142]}}, "conductivity_over_relaxation_time_1e18_per_ohm_m_s": {"300 K": [0.039, 0.39, 3.7, 27], "600 K": [0.034, 0.34, 3.2, 26], "900 K": [0.035, 0.3, 2.9, 26]}, "conductivity_over_relaxation_time_by_axis_1e18_per_ohm_m_s": {"a": {"300 K": [0.092, 0.92, 8.6, 45], "600 K": [0.074, 0.73, 6.9, 43], "900 K": [0.065, 0.59, 5.7, 40]}, "b": {"300 K": [null, null, null, 10], "600 K": [null, null, 0.45, 12], "900 K": [0.013, 0.074, 0.79, 13]}, "c": {"300 K": [0.024, 0.24, 2.4, 24], "600 K": [0.024, 0.24, 2.3, 24], "900 K": [0.029, 0.24, 2.4, 24]}}, "undoped_seebeck_coefficient_microvolt_per_K": {"600 K": -495, "900 K": -328}, "undoped_seebeck_coefficient_with_scattering_by_density_of_states_microvolt_per_K": {"600 K": -699, "900 K": -459}, "undoped_seebeck_coefficient_by_axis_microvolt_per_K": {"a": {"600 K": -246, "900 K": -172}, "b": {"600 K": -733, "900 K": -478}, "c": {"600 K": -556, "900 K": -356}}, "undoped_conductivity_over_relaxation_time_1e18_per_ohm_m_s": {"600 K": 0.0012, "900 K": 0.033}, "undoped_conductivity_over_relaxation_time_by_axis_1e18_per_ohm_m_s": {"a": {"600 K": 0.0014, "900 K": 0.037}, "b": {"600 K": 0.0011, "900 K": 0.033}, "c": {"600 K": 0.0011, "900 K": 0.031}}, "undoped_carriers_of_each_sign_per_cm3": {"600 K": 5200000000000000.0, "900 K": 1.6e+17}, "fermi_level_below_the_valence_band_top_eV": {"300 K": [-0.1, -0.04, 0.03, 0.22], "600 K": [-0.26, -0.14, -0.01, 0.21], "900 K": [-0.43, -0.25, -0.07, 0.19]}, "conductivity_mass_in_electron_masses": {"300 K": [0.72, 0.72, 0.76, 1.1], "600 K": [0.84, 0.84, 0.87, 1.1], "900 K": [0.93, 0.94, 0.96, 1.1]}, "seebeck_mass_in_electron_masses": {"300 K": [1.4, 1.4, 1.3, 1.6], "600 K": [1.4, 1.4, 1.4, 1.6], "900 K": [1.4, 1.4, 1.5, 1.7]}, "highest_power_factor_over_relaxation_time_1e10_W_per_m_K2_s": {"300 K": 8.4, "600 K": 22, "900 K": 43}, "doping_at_that_power_factor_per_cm3": {"300 K": 8e+19, "600 K": 1e+21, "900 K": 1e+21}, "seebeck_coefficient_at_that_power_factor_microvolt_per_K": {"300 K": 168, "600 K": 92, "900 K": 130}, "with_a_coefficient_of_at_least_100_microvolt_per_K": {"highest_power_factor_over_relaxation_time_1e10_W_per_m_K2_s": {"600 K": 22}, "doping_at_that_power_factor_per_cm3": {"600 K": 8e+20}, "seebeck_coefficient_at_that_power_factor_microvolt_per_K": {"600 K": 101}}, "gap_of_these_bands_eV": 0.86}, "ground_state": {"method": "r²SCAN", "program": "dft", "energy_above_hull_meV_per_atom": 31, "magnetic_order": "none"}, "notes_on_the_results": {"notes": ["The undoped crystal's own electrons and holes change the coefficient by 10 μV/K or more up to 10¹⁸ per cm³ at 900 K, and the second set's often at heavier doping and lower temperature too. Those values hang on the gap, and on giving electrons and holes the same relaxation time. r²SCAN usually makes a gap too narrow. HSE06 gives these bands a gap of 1.48 eV.", "The bands have a gap of 0.86 eV, against a gap of 0.87 eV without spin–orbit coupling.", "Within 0.3 eV of their top, the valence bands have maxima at Γ (one valley), at Γ (one valley, 0.12 eV lower) and at Γ (one valley, 0.20 eV lower).", "The sums count the calculated bands' states within 1.2 eV of the band edges, with BoltzTraP2's limit on the Fermi function's argument (fd._FD_XMAX) set to 60. For the second set, our script finds the mean squared velocity at each energy in bins of 0.005 meV, on up to eight randomly shifted k-meshes.", "BoltzTraP2 interpolated the bands from 617 k-points that symmetry leaves distinct, and misses further points near the edges by about 1 meV. The crystal's lattice planes lie up to 8.0 Å apart, so each k-point near a band edge was put on a line of 12 across the zone, at right angles to those planes. As a check, the sums were repeated with lines of half as many, and with a Fourier series that is smoother from one line to the next, each time with other random shifts. That changes the given tables of Seebeck coefficients and conductivities by 5% or less, with a coefficient's size taken as at least 86 μV/K and at most 500. Any that it changes by over 5%, or doesn't give, is null, as is an axis's coefficient wherever its conductivity is. So is any mass or power factor that rests on one, or itself changes by over 10%, or whose best doping isn't settled.", "The undoped values hang on the gap, and the coefficient above all on the assumption that electrons and holes have the same relaxation time. At 600 K they hold only for a perfect crystal, since a real one's defects can outnumber so few carriers. At 300 K so few carriers cross the gap that they aren't given.", "The values without an axis are for grains of all orientations side by side. It can conduct under 5% as well along b as it does at best, so the coefficient there is of little use, and a few carriers of the other sign can set it.", "The highest power factor is sought among the dopings of 10¹⁷ to 10²¹ per cm³ that give the coefficient the carriers' own sign, and leave the Fermi level within 0.5 eV of the gap. At 600 and 900 K it is still rising at one of those limits. At 600 K its coefficient is under 100 μV/K in size, so the carriers' own conduction of heat would leave a poor thermoelectric.", "The remaining notes are on the crystal's structure and ground state.", "Without spin–orbit coupling, a narrow gap in r²SCAN of a compound of Sb, Te, Hg or Tl can be too wide as well as too narrow."]}, "run_times": {"this_property": ["r²SCAN+SOC single point with band energies, 4 runs (8 atoms, 108 k-points): from 16 s (bands at 51 k-points) to 22 s (bands at 98 k-points) on 16 vCPUs (AMD EPYC), summing to 80 s.", "r²SCAN+SOC single point with band energies, 2 runs (8 atoms, 108 k-points): 3.1 min (bands at 180 k-points) and 3.3 min (bands at 181 k-points) on 4 vCPUs (Intel Xeon).", "BoltzTraP2, band interpolation and Boltzmann transport, 3 runs (8 atoms, 10 bands): from 17 s (617 irreducible k-points) to 31 s (475 irreducible k-points) on 4 vCPUs (AMD EPYC), summing to 79 s.", "BoltzTraP2, band interpolation and search for valleys (8 atoms, 10 bands, 262 irreducible k-points): 12 s on 4 vCPUs (Intel Xeon).", "Together these used 53 vCPU-minutes."]}}